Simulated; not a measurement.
{"formula": "C5H7N3O2S", "space_group": "P2_1/c", "property": "band gap", "method": {"name": "HSE06, without phonons or spin–orbit coupling, but for the values that name the coupling", "program": "dft", "known_error": "In our tests on crystals of molecules or rare-gas atoms, HSE06's gap was 2 to 4.6 eV narrower than our G₀W₀'s and 3.8 narrower than one measured band gap, though 0.3 above one edge of absorption."}, "structure": {"cell": {"a": 5.137, "b": 8.934, "c": 15.578, "beta": 100.07}, "sites": [["C", "4e", -0.0052, 0.1589, 0.1923], ["C", "4e", 0.1306, 0.7384, 0.5999], ["C", "4e", 0.1606, 0.611, 0.2383], ["C", "4e", 0.1755, 0.0861, 0.3968], ["C", "4e", 0.3588, 0.6392, 0.6278], ["H", "4e", 0.0416, 0.6512, 0.4325], ["H", "4e", 0.1813, 0.4891, 0.24], ["H", "4e", 0.3263, 0.5698, 0.6827], ["H", "4e", 0.346, 0.1282, 0.5281], ["H", "4e", 0.3588, 0.6589, 0.254], ["H", "4e", 0.3889, 0.5676, 0.5739], ["H", "4e", 0.5376, 0.704, 0.6507], ["O", "4e", 0.1172, 0.6028, 0.3836], ["O", "4e", 0.1926, 0.236, 0.2045], ["N", "4e", 0.0185, 0.2376, 0.9773], ["N", "4e", 0.0414, 0.6553, 0.1513], ["N", "4e", 0.2044, 0.1544, 0.4745], ["S", "4e", 0.3615, 0.5477, 0.8626]], "relaxed_in": "r²SCAN+rVV10", "starting_structure": "a measured one from the Crystallography Open Database"}, "values": {"band_gap_eV": 4.65, "gap_type": "direct", "valence_top_at": "Γ", "conduction_bottom_at": "Γ", "least_direct_gap_eV": 4.65, "band_gap_with_spin_orbit_eV": 4.65}, "ground_state": {"method": "r²SCAN+rVV10", "program": "dft", "energy_above_hull_meV_per_atom": 177, "band_gap_eV": 3.81, "magnetic_order": "none"}, "notes_on_the_results": {"notes": ["Spin–orbit coupling doesn't change the gap in r²SCAN on this structure, and so is taken not to change HSE06's.", "The remaining notes are on the crystal's structure and ground state.", "Its volume ends 7% smaller than in the measured structure from which it began. The calculation leaves out thermal and zero-point expansion."]}, "run_times": {"this_property": ["HSE06 single point with band energies (72 atoms, 18 k-points, bands at 6 k-points): 51 s on 32 vCPUs (Intel Xeon).", "r²SCAN single point, 2 runs (72 atoms): 6 s (16 k-points) and 37 s (60 k-points) on 16 vCPUs.", "r²SCAN single point with band energies, 2 runs (72 atoms, 16 k-points): 7 s (bands at 5 k-points) and 15 s (bands at 44 k-points) on 16 vCPUs (AMD EPYC).", "r²SCAN+SOC single point with band energies (72 atoms, 16 k-points, with a search for the band edges over many further k-points): 19 s on 16 vCPUs (AMD EPYC).", "Together these used 50 vCPU-minutes.", "Of these, the runs added for a study of the band edges with spin–orbit coupling (methods run: r²SCAN, r²SCAN+SOC) used 22 vCPU-minutes.", "A calculation may also rest on runs that weren't added for it."]}}